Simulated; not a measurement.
{"formula": "MgNb2O6", "space_group": "Pbcn", "property": "point defect", "of": {"defect": "F on O's site", "site": ["O", "8d", 0.0793, 0.1154, 0.5904]}, "method": {"name": "r²SCAN supercell at one k-point, searched from several starting structures in PBEsol, relaxed in VASP, given its energies by single points in our DFT code, corrected for its size, and set against HSE06's band edges, with VASP's changes of energy in a larger supercell of 288 atoms", "program": "VASP 6.6.1 for the supercells' structures, with our DFT code for their energies, our DFT code for the band edges and the permittivity, and pydefect 0.10.1 for the correction", "known_error": "Twenty donors' levels were 0.15 eV from measured ones on average, but the seven deeper than 0.1 eV were 0.4 off and the worst 1.4; formation energies were 0.5 eV off for Schottky and Frenkel pairs, nearly all in halides, and a like calculation of neutral oxygen vacancies was 0.8 eV off; those tests had no larger supercell. All those tests but the oxygen vacancies' had VASP's energies for the supercells, and not our DFT code's. The cells weren't relaxed again in our DFT code, which would usually change the energies only slightly. A capture's relaxation and emission peak are more sensitive to that."}, "notes": ["The remaining notes are on the crystal's structure and ground state.", "In a wide-gap oxide of Ti, V, Nb, Ta, Mo or W, the gap in r²SCAN is typically 0 to 15% below the measured edge of absorption, by our tests."], "caution": "Some of these results are doubtful; see the notes after them.", "structure": {"cell": {"a": 14.218, "b": 5.716, "c": 5.028}, "sites": [["Mg", "4c", 0, 0.1655, 0.25], ["Nb", "8d", 0.1597, 0.3161, 0.748], ["O", "8d", 0.0793, 0.1154, 0.5904], ["O", "8d", 0.0958, 0.3948, 0.0714], ["O", "8d", 0.2444, 0.375, 0.4202]], "relaxed_in": "r²SCAN", "starting_structure": "a measured one from the Crystallography Open Database"}, "values": {"host_band_gap_eV": 5.2, "stable_charges": [1, 0, -1], "transition_levels": [{"charges": "+1/0", "above_valence_band_eV": 4.12, "below_conduction_band_eV": 1.08}, {"charges": "0/-1", "above_valence_band_eV": 4.29, "below_conduction_band_eV": 0.91}], "formation_energy_with_fermi_level_at_valence_band_top_eV": {"+1": -3.36, "0": 0.77, "-1": 5.06}, "formation_energy_with_fermi_level_in_mid_gap_eV": -0.76, "growth_for_these_energies": {"favours_the_defect": "most", "chemical_potentials_from_elements_at_0_K_eV": {"F": -4.18, "O": -3.52}, "in_equilibrium_with": ["solid MgF₂ from the Materials Project", "solid NbO₂ from the Materials Project"]}, "unpaired_electrons": {"+1": 0, "0": 1, "-1": 0}, "capture_of_a_carrier": {"charge_before": 0, "captures": "hole", "zero_phonon_line_eV": 4.12, "relaxation_energy_eV": 0.94, "mean_phonon_energy_meV": 75, "huang_rhys_factor": 12.5, "classical_barrier_to_nonradiative_capture_eV": 2.69, "emission_peak_if_radiative_eV": 3.18, "emission_width_at_300_K_eV": 0.66}}, "ground_state": {"method": "r²SCAN", "program": "our DFT code", "energy_above_hull_meV_per_atom": 0, "magnetic_order": "none"}, "notes_on_the_results": {"notes": ["Charges from +1 to −1 were calculated, in a supercell of 144 atoms whose images lie 11.4 Å apart. There, at one mean-value k-point, away from Γ, VASP relaxed 36 defect structures with PBEsol, and then, with r²SCAN, the best at each charge that the defect held. A relaxation stops, often at its first step in the second functional, once it is predicted to gain under 4 meV more in the first or 8 meV in the second, and that gain is counted. One that runs out of steps may have up to 50 meV left. The size correction (after Kumagai and Oba) uses a static permittivity of 14 to 32 by axis. Each of three sites of O had its own search through the charges. The numbers here are for the site O1, on which the defect costs least in r²SCAN, to within 0.05 eV, at a charge of 0.", "Aligned by the mean electrostatic potential, HSE06's valence-band top lies 0.74 eV below r²SCAN's, and its conduction-band bottom 0.42 eV above r²SCAN's, whose gap is 4.05 eV with the supercell's settings. Unless it is said below, a deep level stays put while those edges move, so its depth changes by that edge's shift.", "The formation energies and levels are from single points in our DFT code with r²SCAN, at the same k-point, on the structures that VASP relaxed: the perfect cell's and the defect's at charges of +1, 0 and −1. The elements' energies are our DFT code's too, as the chemical potentials are. The structures, the spins, the orbitals that decide which states count, the changes in the larger supercell and the relaxation that follows a capture are VASP's. So are r²SCAN's own gap and band edges above, and the energy by which the perfect crystal traps a carrier, which therefore compares only roughly with the energies here. Any other structure's energy is VASP's, plus the two codes' difference at the nearest of those charges.", "With r²SCAN, VASP also relaxed the states that are stable or nearly so in a larger supercell, of 288 atoms whose images lie 15.2 Å apart, and corrected them likewise. That changed their energies by 0.00 eV at +1, −0.02 eV at 0 and +0.01 eV at −1. The results include those changes, while the structures, the relaxation that follows a capture and any other state's energy are the first cell's. Counting from the valence-band top, the first cell alone gave (+1/0) at 4.14 eV; (0/−1) at 4.26 eV.", "At a charge of +1, it has 1 Nb at 2.05 Å and 2 Mg at 2.09 to 2.18 Å, where O had 1 Nb at 1.80 Å and 2 Mg at 2.07 to 2.12 Å. At a charge of 0, with one unpaired electron and 57% of the atoms' spin on one Nb, it has 2 Mg at 2.05 to 2.13 Å and 1 Nb at 2.12 Å, where O had 1 Nb at 1.80 Å and 2 Mg at 2.07 to 2.12 Å. At a charge of −1, it has 2 Mg at 2.03 to 2.09 Å and 1 Nb at 2.19 Å, where O had 1 Nb at 1.80 Å and 2 Mg at 2.07 to 2.12 Å.", "At a charge of 0 the defect can capture a hole from the valence-band top, which frees 4.12 eV. The atoms then move, by 2.0 amu^½ Å in mass-weighted distance, and give 0.94 eV to phonons, so the emission peaks at 3.18 eV. Of that relaxation, 0.25 eV is the correction for the cell's size, mostly for the ions' polarisation beyond it. The motion and its forces are only those within the cell. By the forces that set off that motion, the phonons' mean energy is 75 meV, and so the Huang–Rhys factor is 12. That makes the band 0.63 eV wide at half its height in the cold, and 0.66 eV at 300 K. The two states' parabolas cross 2.7 eV up, which is the classical barrier to capture without light. Any error in HSE06's gap passes into these energies. Stiff modes rule the phonons' mean energy, so the Huang–Rhys factor is a lower bound. The hole is taken from its band's edge, though by this method it first traps itself in this crystal, by 0.61 eV, which would lower the zero-phonon line by as much. In our tests in GaN, this method's emission peaks were 0.15 to 0.9 eV too low.", "The levels on the other sites are only for information, and are from r²SCAN's energies in the first supercell, counted from HSE06's valence-band top. On O2 it costs 0.02 eV more in mid-gap, and has (+1/0) at 4.28 eV. On O3 it costs 0.19 eV more in mid-gap, and has (+1/0) at 4.40 eV.", "F₂ and O₂ are taken as no richer than at 1000 K and 1 bar, and all else is at 0 K. With the Fermi level less than 3.36 eV above the valence-band top, or less than 0.14 eV below the conduction-band bottom, its energy is below zero, so it would form until it had pushed the Fermi level back. The supercell's shape and volume were held, and the strain around this F reaches its images, so the formation energies may be too high or too low.", "The charge 0 is stable by only 0.08 eV, which is within this method's error, so it may not be stable at all. Only the nearest neighbours are listed, so longer bonds may be left out. An element's sites are numbered in the order in which the structure lists them. In such a compound of Nb, HSE06's gap may be too wide as well as too narrow, and the levels' depths err with it. The edges' error also passes into the formation energies of charged states, and of those with a shallow or localised carrier."]}, "run_times": {"this_property": ["Our DFT code, r²SCAN single point (36 atoms, 24 k-points): 10 s on 4 vCPUs (AMD EPYC 9R45).", "Our DFT code, HSE06 single point with band energies (36 atoms, 18 k-points, bands at 6 k-points): 3.7 min on 16 vCPUs (AMD EPYC).", "Our DFT code, r²SCAN single point with band energies (36 atoms, 50 k-points, bands at 4 k-points): 7 s on 16 vCPUs (AMD EPYC).", "Our DFT code, r²SCAN DFPT Γ-point phonons, permittivity and Born charges with their ground state (36 atoms, 24 k-points, further k-points of its own for the field's response): 1.8 min on 16 vCPUs (Intel Xeon).", "pydefect, finite-size charge corrections, 37 runs: 2 to 5 s each on 4 vCPUs, summing to 92 s.", "Our DFT code, r²SCAN single point, 4 runs (144 atoms, 1 k-point): from 45 s (charged cell) to 5.2 min (spin-polarised) on 4 vCPUs (Intel Xeon), summing to 12 min.", "Its runs, timed or not, include those on the perfect crystal, and any on an element, but not those behind its hull of competing phases."]}}